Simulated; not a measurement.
{"formula": "NH4BePO4", "space_group": "Pna2_1", "property": "Seebeck coefficient against doping and temperature", "of": {"carriers": "electrons"}, "method": {"name": "Boltzmann equation at a constant relaxation time, on HSE06's bands with spin–orbit coupling, as our own script fitted them to its levels and r²SCAN's", "program": "The DFT code and BoltzTraP2 26.3.1", "known_error": "In our only tests with gaps over 1 eV in r²SCAN, on three oxides and TiCoSb, whose gaps reach 2.2 eV, it fell short of all 14 measured coefficients, typically by a third. Our checks add no k-points between the lines that a note describes, so a value can occasionally be off by several times what they show, above all where many bands cross near an edge, as in a supercell."}, "notes": ["Each mass is that of one parabolic band with as many electrons and the same conductivity or Seebeck coefficient.", "The values without an axis are for grains of all orientations side by side.", "While one sign of carrier conducts, the coefficient depends on how the relaxation time changes with energy, and not on its length. The second set of values has scattering in proportion to the density of states, which in doped crystals missed measurements by more, nearly always falling short, and sometimes had the wrong sign.", "The highest power factor is sought among the dopings of 10¹⁷ to 10²¹ per cm³ that give the coefficient the carriers' own sign, and leave the Fermi level within 0.5 eV of the gap.", "Doping only moves the Fermi level in the static crystal's bands, which is crude at 10²¹ per cm³. Phonon drag and polarons are left out, and whether the crystal can be so doped or so heated isn't calculated.", "The remaining notes are on the crystal's structure and ground state.", "The gap in r²SCAN is typically 20 to 30% too narrow, by our tests."], "values": {"net_doping_per_cm3": [1e+18, 1e+19, 1e+20, 1e+21], "seebeck_coefficient_microvolt_per_K": {"300 K": [-414, -222, -73, null], "600 K": [-503, -308, -130, null], "900 K": [-557, -360, -174, null]}, "seebeck_coefficient_with_scattering_by_density_of_states_microvolt_per_K": {"300 K": [-369, -181, -49, null], "600 K": [-457, -263, -94, null], "900 K": [-508, -312, -131, null]}, "seebeck_coefficient_by_axis_microvolt_per_K": {"a": {"300 K": [null, null, -72, null], "600 K": [-503, -307, -130, null], "900 K": [-556, -359, -174, null]}, "b": {"300 K": [null, null, -73, null], "600 K": [null, -308, -130, null], "900 K": [-557, -360, -174, null]}, "c": {"300 K": [-414, -222, -73, null], "600 K": [-504, -308, -131, null], "900 K": [-557, -360, -175, null]}}, "conductivity_over_relaxation_time_1e18_per_ohm_m_s": {"300 K": [null, null, 5.0, null], "600 K": [0.051, 0.51, 4.9, null], "900 K": [0.05, 0.49, 4.8, null]}, "conductivity_over_relaxation_time_by_axis_1e18_per_ohm_m_s": {"a": {"300 K": [null, null, 4.9, null], "600 K": [0.05, 0.49, 4.8, null], "900 K": [0.048, 0.48, 4.7, null]}, "b": {"300 K": [null, null, 5.1, null], "600 K": [null, 0.51, 5.0, null], "900 K": [0.05, 0.5, 4.9, null]}, "c": {"300 K": [0.052, 0.52, 5.1, null], "600 K": [0.051, 0.51, 5.0, null], "900 K": [0.05, 0.5, 4.9, null]}}, "fermi_level_above_the_conduction_band_bottom_eV": {"300 K": [-0.06, 0.01, 0.14, null], "600 K": [-0.17, -0.05, 0.12, null], "900 K": [-0.31, -0.12, 0.1, null]}, "conductivity_mass_in_electron_masses": {"300 K": [null, null, 0.56, null], "600 K": [0.56, 0.56, 0.57, null], "900 K": [0.57, 0.57, 0.58, null]}, "seebeck_mass_in_electron_masses": {"300 K": [0.54, 0.54, 0.54, null], "600 K": [0.54, 0.54, 0.54, null], "900 K": [0.54, 0.54, 0.55, null]}, "highest_power_factor_over_relaxation_time_1e10_W_per_m_K2_s": {"300 K": null, "600 K": 8.4, "900 K": 15}, "doping_at_that_power_factor_per_cm3": {"300 K": null, "600 K": 9e+19, "900 K": 2e+20}, "seebeck_coefficient_at_that_power_factor_microvolt_per_K": {"300 K": null, "600 K": -136, "900 K": -130}, "gap_of_these_bands_eV": 7.13}, "structure": {"cell": {"a": 8.721, "b": 8.588, "c": 4.936}, "sites": [["N", "4a", 0.0039, 0.1946, 0], ["H", "4a", 0.0068, 0.2938, 0.1146], ["H", "4a", 0.01, 0.2251, 0.8001], ["H", "4a", 0.0976, 0.8627, 0.5436], ["H", "4a", 0.0993, 0.1295, 0.0539], ["Be", "4a", 0.1748, 0.4072, 0.4858], ["P", "4a", 0.1841, 0.5855, 0.9862], ["O", "4a", 0.0104, 0.6076, 0.9929], ["O", "4a", 0.2328, 0.455, 0.1833], ["O", "4a", 0.2357, 0.5383, 0.6986], ["O", "4a", 0.2385, 0.2373, 0.5673]], "relaxed_in": "r²SCAN", "starting_structure": "a calculated one from the Materials Project"}, "ground_state": {"method": "r²SCAN", "program": "dft", "energy_above_hull_meV_per_atom": 0, "magnetic_order": "none"}, "notes_on_the_results": {"notes": ["The bands are r²SCAN's, corrected by a fit to HSE06's own levels at 38 k-points. Near the edges the fit misses a point that is left out of it by about 1 meV, on average.", "The bands have a gap of 7.13 eV, against a gap of 5.90 eV in r²SCAN with spin–orbit coupling.", "Within 0.3 eV of their bottom, the conduction bands have minima at Γ (one valley).", "The sums count the calculated bands' states within 1.2 eV of the band edges, with BoltzTraP2's limit on the Fermi function's argument (fd._FD_XMAX) set to 60. For the second set, our script finds the mean squared velocity at each energy in bins of 0.005 meV, on up to eight randomly shifted k-meshes.", "BoltzTraP2 interpolated the bands from 275 k-points that symmetry leaves distinct, and misses further points near the edges by about 1 meV. The crystal's lattice planes lie up to 8.7 Å apart, so each k-point near a band edge was put on a line of 12 across the zone, at right angles to those planes. As a check, the sums were repeated with lines of half as many, and with a Fourier series that is smoother from one line to the next, each time with other random shifts. That changes the given tables of Seebeck coefficients and conductivities by 5% or less, with a coefficient's size taken as at least 86 μV/K and at most 500. Any that it changes by over 5%, or doesn't give, is null, as is an axis's coefficient wherever its conductivity is. So is any mass or power factor that rests on one, or itself changes by over 10%, or whose best doping isn't settled.", "A Seebeck coefficient is also null where the Fermi level would lie over 0.5 eV beyond the gap, which wasn't calculated."]}, "run_times": {"this_property": ["r²SCAN+SOC single point with band energies, 4 runs (44 atoms, 24 k-points): from 22 s (bands at 8 k-points) to 80 s (bands at 69 k-points) on 16 vCPUs (AMD EPYC), summing to 2.9 min.", "Gaussian-process model of a hybrid's correction to the bands, 3 runs: 1 to 2 s each on 4 vCPUs (Intel Xeon), summing to 5 s.", "HSE06+SOC single point with band energies, 3 runs (44 atoms, 12 k-points, light settings): from 2.1 min (bands at 9 k-points) to 2.4 min (bands at 12 k-points) on 32 vCPUs (AMD EPYC), summing to 6.8 min.", "r²SCAN+SOC single point with band energies, 2 runs (44 atoms, 24 k-points): 2.6 min (bands at 93 k-points) and 3.4 min (bands at 94 k-points) on 16 vCPUs (Intel Xeon).", "BoltzTraP2, band interpolation and Boltzmann transport, 3 runs (44 atoms, 28 bands): from 32 s to 37 s (both of those: 275 irreducible k-points) on 4 vCPUs (AMD EPYC), summing to 1.7 min.", "BoltzTraP2, band interpolation and search for valleys (44 atoms, 28 bands, 94 irreducible k-points): 3 s on 4 vCPUs (AMD EPYC).", "Together these used 6.1 vCPU-hours."]}}